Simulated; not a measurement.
{"formula": "W3O7(PO4)", "space_group": "P2_12_12_1", "property": "magnetic ground state among collinear orders", "method": {"name": "r²SCAN+U (U = 3 eV on W)", "program": "dft", "known_error": "On oxides and halides with a U in our tests, it told rightly whether a magnet has a net moment or is an antiferromagnet in 158 of 184, missed measured ordered moments by 0.3 μB on average, and gave an order to 10 of 11 that really have none. Its competing phases and elements may have used any of our builds. Put on one zero, their energies agreed within 0.13 meV per atom in nine of ten, but about one magnetic run in fifty ended in another state."}, "notes": ["The moments are spins alone, and a site's is that within a sphere whose radius is about 0.4 of its atom's shortest bond.", "A label such as W1 counts that element's sites, in the structure's order.", "The values with spin–orbit coupling rest on a further run, with no atom moved and the spins started along c. All the others leave it out.", "The polarisation is averaged over about 0.1 eV."], "caution": "Some of these results are doubtful; see the notes after them.", "structure": {"cell": {"a": 5.309, "b": 6.587, "c": 23.634}, "sites": [["W", "4a", 0.241, 0.2408, 0.0965], ["W", "4a", 0.244, 0.5845, 0.9692], ["W", "4a", 0.2441, 0.9228, 0.8405], ["P", "4a", 0.2333, 0.8825, 0.204], ["O", "4a", 0.0225, 0.1065, 0.8698], ["O", "4a", 0.0181, 0.4304, 0.1379], ["O", "4a", 0.0226, 0.2788, 0.3021], ["O", "4a", 0.0245, 0.771, 0.0038], ["O", "4a", 0.0377, 0.6019, 0.4296], ["O", "4a", 0.0376, 0.9379, 0.5627], ["O", "4a", 0.0519, 0.2605, 0.6885], ["O", "4a", 0.2335, 0.0561, 0.7659], ["O", "4a", 0.2429, 0.0736, 0.1672], ["O", "4a", 0.2422, 0.4141, 0.0347], ["O", "4a", 0.2541, 0.2419, 0.4022]], "relaxed_in": "r²SCAN+U (U = 3 eV on W)", "starting_structure": "a measured one from the Crystallography Open Database"}, "values": {"magnetic_order": "ferromagnetic", "kind_of_order_is_decided_in_this_method": false, "net_moment_μB_per_formula_unit": 0.84, "magnetisation_T": 0.048, "site_moments_μB": {"W1": 0.16, "W2": 0.27, "W3": 0.07, "O4": -0.06, "O5": -0.04, "O6": -0.05, "O10": -0.07, "O11": -0.04}, "spin_polarisation_at_fermi_level_percent": 23, "with_spin_orbit": {"sizes_of_spin_moments_μB": {"W": {"from": 0.07, "to": 0.29}}, "net_spin_moment_μB_per_formula_unit": 0.91}, "without_it_on_the_same_k_points": {"sizes_of_spin_moments_μB": {"W": {"from": 0.08, "to": 0.31}}, "net_spin_moment_μB_per_formula_unit": 1.0}, "list_of_orders": [{"order": "parallel spins", "energy_meV_per_magnetic_atom": 0}, {"order": "spins opposed in none of the W2–W2 pairs at 3.73 Å and all of the W1–W1 pairs at 8.37 Å", "energy_meV_per_magnetic_atom": 0.0}, {"order": "spins opposed in half of the W2–W2 pairs at 3.73 Å (0.2 μB on only 1/4 of the W)", "energy_meV_per_magnetic_atom": 30}]}, "ground_state": {"method": "r²SCAN+U", "program": "dft", "energy_above_hull_meV_per_atom": 0}, "notes_on_the_results": {"notes": ["By their coarse meshes of k-points, the list's energies can be several meV off.", "In r²SCAN the crystal comes out with no moments instead.", "The magnetic order is undecided, since the lowest states are too close to rank with confidence. One of them has opposed spins and no net moment, and the values are for another. The pairs that O bridges at over 140° are W–O–W at 3.73 Å (163 to 166°) and 3.76 Å (169 to 178°).", "This is the lowest state found from 15 collinear starts. The list's distances and energies, per magnetic atom, are from rougher runs with fewer k-points, on the structure relaxed from parallel spins. With the full k-points, and relaxed only where that promised a gain, the best other state lies within 0.1 meV per magnetic atom of it. The list leaves out the state without moments, which lies at +33. The atoms that count as magnetic here are 2/3 of the W.", "The electrons with a U may settle in several states, and this is the lowest that a search found in this cell.", "The ground state's Fermi level lies about 0.9 eV above a gap of about 1.3 eV, with 4 electrons between them for every 60 atoms. It isn't a half-metal: the minority spin has a gap of 2.23 eV, but the Fermi level lies 0.12 eV above it.", "The crystal comes out as a metal with its U, which suits insulators: a U favours moments, and an order of charges or orbitals that would open a gap can be missed."]}}